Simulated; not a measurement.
{"formula": "Ag6IF12", "space_group": "R-3", "property": "relaxed structure and formation energy", "method": {"name": "r²SCAN", "program": "dft", "known_error": "On oxides and halides in our tests, it missed measured formation enthalpies by 0.07 eV per atom and volumes by 1% on average. Its competing phases and elements may have used any of our builds. Put on one zero, their energies agreed within 0.13 meV per atom in nine of ten, but about one magnetic run in fifty ended in another state."}, "notes": ["A learned potential took the relaxation's first steps, and DFT finished it. No distortion of lower symmetry was looked for, except any that an order of spins or orbitals brings, so the crystal may be unstable against one.", "The values with spin–orbit coupling rest on a further run, with no atom moved and the spins started along c. All the others leave it out.", "The hull is built from a list of measured and predicted phases of these elements, in the same method. Most of those were relaxed by a learned potential and then loosely by DFT, which in a few left the potential's cell as it was.", "In our tests the cohesive energies of 22 transition metals missed by 0.4 eV per atom on average, and a compound carries its elements' errors in proportion.", "The states at the Fermi level are averaged over about 0.1 eV.", "A label such as F1 counts that element's sites, in the structure's order.", "The formation energy is relative to fcc Ag, solid I₂ and F₂ molecules.", "Our list of phases has no other structure of this formula, so none was compared.", "Without a U, r²SCAN can turn an insulating oxide or halide with moments into a metal.", "r²SCAN can give a metal moments that are too large, or that the real one lacks, and can choose the wrong order."], "caution": "Some of these results are doubtful; see the notes after them.", "structure": {"cell": {"a": 10.271, "c": 9.992}, "sites": [["Ag", "18f", 0.0287, 0.2406, 0.6363], ["I", "3a", 0, 0, 0], ["F", "18f", 0.0135, 0.229, 0.3939], ["F", "18f", 0.0573, 0.1802, 0.8844]], "relaxed_in": "r²SCAN", "before_relaxation": {"source": "a calculated one from the Alexandria database", "space_group": "R-3", "cell": {"a": 10.499, "c": 10.245}, "sites": [["Ag", "18f", 0.0265, 0.2388, 0.6359], ["I", "3a", 0, 0, 0], ["F", "18f", 0.0117, 0.2277, 0.3923], ["F", "18f", 0.0458, 0.1745, 0.886]]}}, "values": {"formation_energy_eV_per_atom": -1.288, "energy_above_hull_meV_per_atom": 67, "cohesive_energy_eV_per_atom": 2.82, "band_gap_eV": 0.0, "states_at_fermi_level_per_eV_per_atom": 0.37, "unenhanced_sommerfeld_coefficient_mJ_per_K2_per_mol_of_atoms": 0.88, "density_g_per_cm3": 5.47, "volume_Å3_per_atom": 16.02, "magnetic_order": "ferromagnetic", "kind_of_order_is_decided_in_this_method": false, "net_moment_μB_per_formula_unit": 1.0, "formation_energy_with_spin_orbit_eV_per_atom": -1.283, "band_gap_with_spin_orbit_eV": 0.0, "states_at_fermi_level_with_spin_orbit_per_eV_per_atom": 0.4, "dimensions_of_bonding": 3, "is_polar": false, "nearest_neighbours_Å": {"I–F": 2.0, "Ag–F": 2.22}, "neighbours": {"Ag": "7 F at 2.22 to 2.92 Å", "I": "6 F at 2.00 Å [IF₆ octahedron]", "F1": "4 Ag at 2.22 to 2.44 Å", "F2": "1 I at 2.00 Å and 3 Ag (1 at 2.61, 1 at 2.84 and 1 at 2.92 Å)"}, "shortest_distances_of_other_pairs_Å": {"Ag–Ag": 3.56}, "lowest_mixture_of_other_formulas": [{"formula": "Ag3F4", "space_group": "I-42d", "share_of_atoms": 0.368, "formation_energy_eV_per_atom": -1.241, "structure_is_by_analogy": true}, {"formula": "AgF", "space_group": "P6_3/mmc", "share_of_atoms": 0.316, "formation_energy_eV_per_atom": -1.159, "structure_is_from": "our own calculations"}, {"formula": "IF5", "space_group": "C2/c", "share_of_atoms": 0.316, "formation_energy_eV_per_atom": -1.686, "structure_is_from": "the Materials Project"}], "energy_above_that_mixture_meV_per_atom": 67}, "notes_on_the_results": {"notes": ["Through its 7 F, Ag shares edges with 8 Ag and 1 I, and corners with 2 Ag and 1 I. Through its 6 F, I shares edges with 6 Ag, and corners with 6 Ag.", "The AgF in the mixture lies 20 meV per atom below a measured form, which is in space group Fm-3m (COD 9008598).", "The magnetic order is undecided, since a rougher run with opposed spins, which are slight within the atomic spheres, ended near or below parallel spins and wasn't followed up.", "Its Fermi level lies about 0.2 eV below a gap of about 1.8 eV, with 1 hole between them for every 19 atoms."]}, "run_times": {"relaxation_and_ground_state": ["The learned potential PET-MAD, first guess at the structure, which DFT may not use (19 atoms): 14 s on 4 vCPUs (AMD EPYC).", "r²SCAN single point, 2 runs (19 atoms): 10 s (81 k-points, light settings) and 30 s (54 k-points, spin-polarised) on 4 vCPUs (Intel Xeon).", "r²SCAN single point, 7 runs (spin-polarised, light settings): from 8 s to 56 s (both of those: 19 atoms, 81 k-points) on 16 vCPUs (Intel Xeon), summing to 2.6 min.", "r²SCAN relaxation, 3 runs (19 atoms): from 32 s (320 k-points, spin-polarised, 2 steps) to 71 s (162 k-points, spin-polarised, 7 steps) on 16 vCPUs (Intel Xeon), summing to 2.4 min.", "r²SCAN single point with band energies, 2 runs (19 atoms, 320 k-points, spin-polarised): 22 s (bands at 138 k-points) and 23 s (bands at 3 k-points) on 16 vCPUs.", "r²SCAN single point with density of states (19 atoms, 81 k-points, 648-point k-mesh for the density of states, spin-polarised): 13 s on 16 vCPUs (AMD EPYC).", "r²SCAN+SOC single point with density of states (19 atoms, 81 k-points, 648-point k-mesh for the density of states): 8.4 min on 16 vCPUs (Intel Xeon).", "Together these used 3.9 vCPU-hours."]}}